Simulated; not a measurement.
{"formula": "NiMn2O6", "space_group": "P-31m", "property": "band gap", "method": {"name": "HSE06, without phonons or spin–orbit coupling", "program": "dft", "known_error": "In our tests on 44 magnetic insulators of 3d metals, HSE06 missed the measured gap, mostly an edge of absorption, by 0.7 eV on average, and was usually too wide."}, "notes": ["The least direct gap is taken within one spin.", "If this gap lies between the filled and the empty d levels of Ni, HSE06 may overstate it, since in pyrite it sets such levels over 1 eV farther apart than GW does (Zhang and Jiang, 2021, Front. Chem. 9, 747972).", "HSE06's band edges were sought on its k-mesh, at points where the ground state's bands lie at or near their edges, and where its own levels pointed to a narrower gap. So a place that symmetry doesn't fix is usually taken from those bands, and is only rough.", "Excitations within a partly filled d shell can absorb light far below this gap.", "Coordinates of k are in the reciprocal axes of the conventional cell.", "The remaining notes are on the crystal's structure and ground state.", "r²SCAN+U+rVV10 can choose the wrong magnetic order, or give one to a crystal that really has none."], "values": {"band_gap_eV": 2.68, "gap_type": "indirect", "valence_top_at": "near k = (0.39, −0.2, 0.14)", "conduction_bottom_at": "near k = (0.64, −0.28, 0.33)", "least_direct_gap_eV": 2.88, "least_direct_gap_at": "near k = (0.56, −0.28, 0.27)", "sizes_of_the_largest_moments_within_atomic_spheres_μB": {"Mn": 2.67}}, "structure": {"cell": {"a": 4.904, "c": 4.42}, "sites": [["Ni", "1a", 0, 0, 0], ["Mn", "2c", "1/3", "2/3", 0], ["O", "6k", 0.3288, 0, 0.2147]], "relaxed_in": "r²SCAN+U+rVV10 (U = 2.4 eV on Ni and 1.7 eV on Mn)", "starting_structure": "a calculated one from the Alexandria database"}, "ground_state": {"method": "r²SCAN+U+rVV10", "program": "dft", "energy_above_hull_meV_per_atom": 148, "band_gap_eV": 1.48, "magnetic_order": "ferromagnetic"}, "notes_on_the_results": {"notes": ["Both edges belong to the majority spin.", "The remaining notes are on the crystal's structure and ground state.", "Another structure of this formula, one built by analogy with a form of NiV₂O₆, in space group P-1, lies 27 meV per atom below the crystal."]}, "run_times": {"this_property": ["HSE06 single point with band energies (9 atoms, 96 k-points, bands at 4 k-points, spin-polarised): 12 s on 16 vCPUs (AMD EPYC)."]}}